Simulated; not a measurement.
{"material": "amorphous SiO₂/largely crystalline HfO₂ with an oxide layer of 75% Ta and 25% Ce", "family": "dipole layers between amorphous silica and largely crystalline hafnia", "design": {"dopant": "Ce", "codopant": "Ta", "share": 75}, "added_cations_1e14_per_cm2": {"Ce": 1.81, "Ta": 5.44}, "method": "Learned potentials made this structure. NEP89 quenched the two films, and PET-MAD relaxed them, and then, with every mass set to 25 u, melted the middle of the stack at 5000 K, held it at 3200 K for 4.5 ps, cooled it to 1400 K in 9 ps and then to 100 K, and relaxed it. r²SCAN at 500 eV (PAW, Γ point, dipole correction) then relaxed it for up to 12 steps, towards 0.12 eV/Å. Atoms tagged 0 stayed where the potentials put them, and those tagged 2 moved as one body. The undoped stacks' and crystalline oxides' values were calculated beforehand in the DFT code, with the same PAW files. A threshold shift is the vacuum step of a blank, which is the same stack with a layer of HfO₂, less this stack's.", "check_against_measurements": "This method missed its check: for six elements, differences between mean shifts were 0.32 V off, where 0.25 was allowed and predicting no change gives 0.44. That supports a large change's direction, and not its size. The other quantities are unchecked. No measured shift was compared for Ce.", "limits": "There is no silicon channel, gate metal or fixed charge, and the layer was put at the interface by hand. The potentials have no explicit long-range electrostatics. PET-MAD's energies favour large dipoles more than r²SCAN's do, so it probably exaggerates differences between layers. The slab's free faces can set its gap. The melt's height is fixed by an assumed volume for each oxide, which the added thickness mostly repeats.", "note": "This is one small glass. Its step scatters from glass to glass by 0.6 to 1.2 V, depending on the layer, so only the mean of many is a prediction. A state's shares are as the DFT code divides it among the atoms, and another division would give other shares.", "zero_of_the_shifts": "The blank only adds HfO₂ to HfO₂, which should shift nothing, yet its vacuum step lies 0.26 ± 0.05 V from that of the stack with no layer, for an unknown cause. So the zero of these shifts is unsure by about that much, and those from the blank were mostly more negative than the measured ones.", "threshold_shift_of_all_cells_V": {"mean": -0.377, "standard_error": 0.063, "cells": 125, "mean_from_the_stack_with_no_layer": -0.113}, "r2SCAN": {"vacuum_step_hafnia_less_silica_eV": -0.86, "slab_gap_eV": 1.6, "highest_filled_state_shares": {"Si": 0.0, "O": 0.95, "Hf": 0.05, "Ta": 0.0, "Ce": 0.0}, "lowest_empty_state_shares": {"Si": 0.0, "O": 0.03, "Hf": 0.0, "Ta": 0.0, "Ce": 0.97}, "threshold_shift_V": -0.741, "largest_force_left_eV_per_angstrom": 0.031, "dopants": {"Ce": {"effective_coordination_number": 3.64, "oxygen_bond_angstrom": 2.131, "share_of_its_oxygens_on_Si": 0.29, "share_of_its_oxygens_on_Hf": 0.29}, "Ta": {"effective_coordination_number": 4.88, "oxygen_bond_angstrom": 1.934, "share_of_its_oxygens_on_Si": 0.16, "share_of_its_oxygens_on_Hf": 0.64}}, "Si_O_Si_bridges": 45, "oxygens_on_one_Si": 6, "O_O_bonds": 0}, "structure_from_the_learned_potentials": {"cell_angstrom": [10.5, 10.5, 30.0], "elements": "Si Si Si Si O Si O O O O O O O O Si O Si O O O O Si Si O Si O Si Si O Si O Si O O Si O O Si Si O Si O O O Si O Si O O O O O O O O Si O O O Si O O O O O O Si O O O Si O O O O Hf Hf Hf O O Hf O Hf O Hf O O Hf O O Hf Hf O O Hf Hf O O Hf Hf O O O O Hf O O Hf O Hf O O Hf O O O O O O O Hf O O O O Hf Hf O O O O O Hf Hf O O O O O O O O Hf Hf Ta O O O O Ce O O O O Ta O Ce Ta O O Ta Ta O O O Ta O O O O O", "tags": "101101010100101010011001100100000010100100011100110111110010110101011110122222222111122111122121111111221112212121212212111211212211122212122222111111111111111111111111111", "positions_angstrom": [[5.321, 2.399, 14.143], [0.029, 0.477, 6.442], [4.33, 1.244, 11.336], [1.452, 1.084, 10.148], [0.359, 4.674, 5.803], [9.283, 2.412, 11.134], [9.82, 3.483, 7.825], [8.649, 1.088, 11.837], [0.684, 6.24, 8.012], [6.83, 9.523, 12.142], [0.181, 1.954, 5.79], [3.672, 9.9, 8.094], [0.258, 7.474, 10.16], [10.15, 7.222, 5.814], [4.422, 3.841, 9.761], [7.643, 7.976, 5.892], [10.358, 6.097, 9.364], [6.54, 6.491, 7.69], [8.519, 3.264, 5.522], [4.786, 10.404, 10.494], [1.17, 8.313, 12.418], [5.299, 6.483, 8.702], [2.772, 0.63, 7.493], [4.546, 4.646, 16.774], [8.254, 10.012, 11.611], [7.267, 3.893, 7.744], [9.726, 9.904, 8.963], [1.809, 4.897, 11.198], [4.418, 3.445, 8.193], [9.18, 8.419, 6.318], [9.658, 9.838, 5.642], [4.358, 3.107, 6.623], [4.987, 6.878, 5.611], [2.139, 1.494, 8.721], [10.006, 4.777, 13.009], [1.559, 10.446, 6.65], [6.057, 0.588, 18.782], [0.732, 6.16, 6.382], [6.57, 6.749, 6.101], [5.14, 7.982, 9.358], [3.713, 6.039, 6.274], [9.44, 8.628, 7.937], [3.912, 6.239, 7.878], [4.971, 2.541, 10.553], [4.13, 9.251, 9.547], [2.428, 6.384, 11.239], [8.556, 4.02, 8.699], [9.779, 0.637, 7.886], [4.902, 1.42, 12.86], [9.946, 3.067, 16.516], [2.232, 6.563, 5.881], [0.313, 2.108, 10.671], [5.293, 5.251, 9.802], [9.173, 8.997, 12.567], [8.378, 2.971, 9.909], [10.241, 7.865, 13.028], [7.074, 5.351, 5.451], [8.817, 5.601, 9.022], [9.276, 3.654, 12.14], [9.993, 3.36, 6.214], [0.486, 4.891, 10.258], [2.673, 1.121, 11.239], [3.708, 4.437, 5.926], [0.596, 10.182, 9.858], [3.584, 1.677, 6.534], [1.186, 4.56, 12.731], [7.146, 3.866, 6.12], [2.958, 4.014, 10.503], [2.766, 8.726, 10.264], [8.516, 9.789, 10.02], [1.676, 7.795, 10.968], [5.812, 2.971, 5.889], [7.136, 9.367, 17.241], [0.736, 6.741, 24.496], [7.74, 6.74, 24.489], [4.239, 0.122, 23.018], [5.988, 2.786, 24.119], [7.739, 0.124, 23.02], [5.989, 4.257, 22.726], [9.491, 6.785, 22.533], [9.488, 2.786, 24.126], [5.829, 8.82, 19.914], [2.725, 1.217, 16.406], [7.629, 2.843, 20.673], [0.67, 9.529, 18.425], [5.99, 6.784, 22.533], [9.489, 4.257, 22.735], [3.739, 3.69, 18.597], [2.399, 10.118, 19.408], [4.348, 5.827, 20.863], [7.625, 9.591, 19.176], [7.739, 5.372, 23.016], [7.735, 3.934, 24.546], [0.767, 5.548, 20.989], [0.739, 5.374, 23.022], [7.76, 4.252, 19.177], [4.017, 2.922, 20.571], [7.671, 5.533, 20.841], [0.476, 3.964, 18.073], [2.47, 1.486, 20.373], [3.606, 1.616, 18.391], [6.774, 6.548, 15.209], [2.485, 1.537, 22.536], [2.488, 9.51, 22.735], [9.348, 1.522, 20.41], [0.645, 0.662, 20.943], [2.358, 7.042, 15.047], [0.737, 0.124, 23.022], [5.99, 1.534, 22.536], [6.047, 6.885, 20.414], [2.485, 6.788, 22.538], [9.439, 10.494, 19.005], [4.239, 5.372, 23.017], [3.666, 7.972, 19.411], [4.24, 6.739, 24.492], [4.449, 3.774, 14.035], [9.488, 9.508, 22.73], [4.24, 3.932, 24.544], [4.346, 0.336, 20.813], [5.99, 9.506, 22.729], [5.827, 1.947, 20.388], [4.711, 7.403, 16.802], [8.115, 7.935, 20.134], [0.738, 1.491, 24.497], [1.105, 0.53, 17.232], [9.704, 6.707, 20.345], [2.488, 2.786, 24.122], [2.221, 2.383, 14.79], [7.737, 9.182, 24.546], [0.736, 9.184, 24.547], [9.382, 2.944, 18.992], [2.428, 5.258, 18.853], [2.452, 6.593, 20.294], [2.487, 8.036, 24.123], [4.239, 9.181, 24.546], [0.739, 3.934, 24.549], [7.698, 0.333, 20.874], [7.739, 1.491, 24.495], [0.774, 7.895, 19.888], [4.238, 1.49, 24.491], [2.489, 4.258, 22.733], [9.488, 1.537, 22.539], [5.989, 8.034, 24.119], [9.488, 8.035, 24.119], [5.875, 5.976, 16.757], [2.299, 3.314, 17.074], [6.905, 2.822, 14.356], [10.192, 7.848, 14.64], [6.475, 6.106, 18.591], [2.657, 4.293, 15.052], [4.769, 8.426, 14.241], [4.35, 9.969, 17.12], [9.995, 8.126, 17.43], [2.702, 10.083, 15.138], [4.257, 9.737, 19.099], [7.561, 1.799, 16.719], [6.851, 8.476, 14.068], [3.486, 8.491, 15.629], [1.982, 8.354, 17.15], [6.81, 10.376, 14.911], [6.279, 0.465, 16.607], [0.655, 7.294, 16.218], [5.853, 3.462, 18.932], [7.54, 4.527, 16.905], [4.883, 1.616, 15.577], [8.315, 3.365, 15.69], [1.466, 2.922, 19.517], [9.371, 4.521, 14.459], [9.549, 5.422, 18.83], [9.767, 6.348, 12.583], [0.724, 5.488, 16.559]]}, "structure_after_r2SCAN": {"cell_angstrom": [10.5, 10.5, 30.0], "elements": "Si Si Si Si O Si O O O O O O O O Si O Si O O O O Si Si O Si O Si Si O Si O Si O O Si O O Si Si O Si O O O Si O Si O O O O O O O O Si O O O Si O O O O O O Si O O O Si O O O O Hf Hf Hf O O Hf O Hf O Hf O O Hf O O Hf Hf O O Hf Hf O O Hf Hf O O O O Hf O O Hf O Hf O O Hf O O O O O O O Hf O O O O Hf Hf O O O O O Hf Hf O O O O O O O O Hf Hf Ta O O O O Ce O O O O Ta O Ce Ta O O Ta Ta O O O Ta O O O O O", "tags": "101101010100101010011001100100000010100100011100110111110010110101011110122222222111122111122121111111221112212121212212111211212211122212122222111111111111111111111111111", "positions_angstrom": [[5.354, 2.446, 14.042], [0.029, 0.477, 6.442], [4.314, 1.251, 11.311], [1.44, 1.091, 10.143], [0.359, 4.674, 5.803], [9.275, 2.424, 11.113], [9.82, 3.483, 7.825], [8.652, 1.104, 11.834], [0.684, 6.24, 8.012], [6.754, 9.591, 11.983], [0.181, 1.954, 5.79], [3.672, 9.9, 8.094], [0.237, 7.496, 10.127], [10.15, 7.222, 5.814], [4.427, 3.853, 9.754], [7.643, 7.976, 5.892], [10.351, 6.106, 9.355], [6.54, 6.491, 7.69], [8.519, 3.264, 5.522], [4.755, 10.42, 10.462], [1.102, 8.394, 12.362], [5.299, 6.483, 8.702], [2.772, 0.63, 7.493], [4.59, 4.675, 16.608], [8.216, 10.055, 11.558], [7.267, 3.893, 7.744], [9.726, 9.904, 8.963], [1.81, 4.926, 11.173], [4.418, 3.445, 8.193], [9.18, 8.419, 6.318], [9.658, 9.838, 5.642], [4.358, 3.107, 6.623], [4.987, 6.878, 5.611], [2.139, 1.494, 8.721], [10.007, 4.816, 12.946], [1.559, 10.446, 6.65], [6.098, 0.616, 18.597], [0.732, 6.16, 6.382], [6.57, 6.749, 6.101], [5.136, 7.979, 9.366], [3.713, 6.039, 6.274], [9.44, 8.628, 7.937], [3.912, 6.239, 7.878], [4.96, 2.548, 10.536], [4.121, 9.249, 9.538], [2.394, 6.423, 11.244], [8.556, 4.02, 8.699], [9.779, 0.637, 7.886], [4.909, 1.415, 12.814], [10.0, 3.046, 16.364], [2.232, 6.563, 5.881], [0.298, 2.12, 10.641], [5.311, 5.254, 9.802], [9.063, 8.972, 12.491], [8.354, 2.962, 9.893], [10.185, 7.901, 12.964], [7.074, 5.351, 5.451], [8.817, 5.601, 9.022], [9.278, 3.688, 12.087], [9.993, 3.36, 6.214], [0.494, 4.903, 10.232], [2.655, 1.14, 11.231], [3.708, 4.437, 5.926], [0.588, 10.183, 9.862], [3.584, 1.677, 6.534], [1.181, 4.58, 12.693], [7.146, 3.866, 6.12], [2.968, 4.056, 10.487], [2.749, 8.733, 10.237], [8.49, 9.833, 9.977], [1.645, 7.83, 10.946], [5.812, 2.971, 5.889], [7.228, 9.36, 17.12], [0.798, 6.818, 24.318], [7.801, 6.817, 24.311], [4.3, 0.199, 22.841], [6.05, 2.863, 23.941], [7.8, 0.201, 22.842], [6.05, 4.334, 22.548], [9.552, 6.862, 22.356], [9.549, 2.863, 23.948], [5.879, 8.867, 19.761], [2.792, 1.23, 16.226], [7.686, 2.898, 20.508], [0.723, 9.57, 18.278], [6.051, 6.861, 22.356], [9.551, 4.334, 22.557], [3.793, 3.703, 18.437], [2.446, 10.145, 19.262], [4.414, 5.888, 20.688], [7.69, 9.628, 19.038], [7.801, 5.448, 22.838], [7.796, 4.011, 24.368], [0.829, 5.594, 20.802], [0.8, 5.45, 22.844], [7.813, 4.292, 19.022], [4.074, 2.96, 20.388], [7.728, 5.586, 20.661], [0.516, 3.975, 17.91], [2.524, 1.519, 20.206], [3.65, 1.617, 18.215], [6.806, 6.478, 14.99], [2.547, 1.614, 22.359], [2.549, 9.587, 22.557], [9.403, 1.57, 20.243], [0.699, 0.707, 20.763], [2.29, 7.04, 14.878], [0.798, 0.201, 22.844], [6.052, 1.611, 22.358], [6.116, 6.935, 20.243], [2.546, 6.865, 22.36], [9.497, 10.544, 18.843], [4.3, 5.449, 22.84], [3.718, 8.001, 19.178], [4.302, 6.816, 24.314], [4.487, 3.822, 13.883], [9.549, 9.585, 22.552], [4.301, 4.008, 24.367], [4.404, 0.387, 20.641], [6.051, 9.583, 22.552], [5.892, 1.988, 20.217], [4.787, 7.42, 16.533], [8.175, 7.979, 19.982], [0.799, 1.568, 24.319], [1.176, 0.514, 17.029], [9.776, 6.751, 20.16], [2.55, 2.863, 23.944], [2.276, 2.399, 14.615], [7.798, 9.259, 24.369], [0.797, 9.261, 24.369], [9.43, 2.978, 18.827], [2.518, 5.293, 18.674], [2.524, 6.631, 20.112], [2.549, 8.113, 23.945], [4.301, 9.258, 24.368], [0.8, 4.011, 24.371], [7.741, 0.405, 20.697], [7.8, 1.568, 24.318], [0.851, 7.933, 19.722], [4.299, 1.566, 24.313], [2.55, 4.335, 22.555], [9.549, 1.614, 22.362], [6.05, 8.111, 23.941], [9.549, 8.112, 23.942], [5.937, 5.967, 16.583], [2.349, 3.324, 16.9], [6.941, 2.856, 14.181], [10.14, 7.883, 14.567], [6.526, 6.156, 18.404], [2.684, 4.318, 14.927], [4.594, 8.173, 13.908], [4.396, 9.951, 16.95], [10.024, 8.127, 17.358], [2.816, 10.094, 14.944], [4.307, 9.778, 18.931], [7.644, 1.685, 16.431], [6.646, 8.304, 13.726], [3.474, 8.454, 15.436], [1.999, 8.373, 16.955], [6.567, 10.131, 14.752], [6.308, 0.382, 16.442], [0.635, 7.291, 16.105], [5.91, 3.492, 18.762], [7.563, 4.483, 16.756], [4.939, 1.683, 15.481], [8.356, 3.319, 15.556], [1.546, 2.955, 19.328], [9.395, 4.58, 14.394], [9.601, 5.45, 18.657], [9.759, 6.378, 12.494], [0.765, 5.484, 16.429]]}, "run_times": ["melt and quench of 2 cells with the learned potential PET-MAD, 64 runs (171 atoms): 2,213 to 5,624 s each on 4 vCPUs (AMD EPYC, Intel Xeon).", "r²SCAN relaxation, 128 runs (171 atoms): 453 to 12,162 s each on 16 vCPUs (AMD EPYC, Intel Xeon).", "HSE06 single point, 4 runs (171 atoms): 829 to 1,451 s each on 16 vCPUs (Intel Xeon)."]}